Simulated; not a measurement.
{"series": "A molecule breaks one of a surface atom's bonds (the proton's relay: none; the surface: Ge(110), with one H on each top Ge atom; the site: 1; the bond: to *GeH (a chain bond); the atom's end groups: (CH₃); the atom's bonds to the solid: 3)", "what_changes": "the etchant", "about": "These values are gathered from the members' own records, and the series may have further members that aren't given here. A pair of members is compared in the methods that have both. The methods disagree on it if two put it in opposite orders, each by more than any stated margin, and it's otherwise too close to tell if one is within that margin. Signs are counted likewise. A percentage is null where the mean size is within the margin. Agreement between methods doesn't show that they're right.", "quantities": [{"quantity": "the barrier from the lowest earlier minimum on the surface to the saddle, in eV", "methods_and_checks": ["Plane-wave PAW DFT on slabs in VASP 6.6.1, with no zero-point terms. A learned potential proposed the structures, r²SCAN+rVV10 converged them, and any other method is a single point on those. Where 17 saddles from the same search were set against experiments, mostly for small molecules on silicon and metals, r²SCAN+rVV10's energy from the gas was off by 0.38 eV on average (70% of their mean size), and too low in 16. Against seven measured activation energies of eliminations from silanes, halodisilanes and germanes in the gas, r²SCAN+rVV10 with zero-point terms was off by 0.18 eV on average (8%), and missed our mark on the changes between like reactions (0.28 eV off, or about 100% of their mean size). On those molecules ωB97M-V (7%) and CCSD(T) (5%) met our marks. The highest step of one atom's removal didn't predict the measured activation energies of eight whole etches of Si and SiO₂, and missed our mark. Three of those, all by halogens or their atoms, had a stage for which no path to a stable product was found, and the other five were off by 0.8 eV on average (about 80%). These checks, and any counts of repeated searches, are from calculations in our DFT code, another code. The quickest 26 of 28 steps that were searched afresh in both codes had the same sort of outcome, though in one a search found only a part of the path. Their r²SCAN+rVV10 barriers and other energies differed by a mean 0.018 eV (under 2%), and by at most 0.05 eV but for two reaction energies (0.13 and 0.28 eV), whose searches probably found different products. The other 2 weren't compared. RPBE has no dispersion term, so can put a state that dispersion binds, as it does a large adsorbed molecule, far too high. The methods' agreement is therefore also counted without it. A value “on a cluster” is a hybrid's on the slab, corrected to the named method on a cluster that is cut from it, and so isn't independent of that hybrid's."], "members": [{"member": "HCl", "note": "Its own record lists a doubt.", "r²SCAN+rVV10": 1.79, "HSE06-D3(BJ)": 1.91, "rev-vdW-DF2": 1.7, "RPBE": 1.96, "ωB97M-V on a cluster": 1.93}, {"member": "HF", "r²SCAN+rVV10": 2.1, "HSE06-D3(BJ)": 2.37, "rev-vdW-DF2": 1.96, "RPBE": 2.35, "ωB97M-V on a cluster": 2.35}, {"member": "H₂O", "note": "Only a part of the step has a saddle."}], "agreement": {"margin": 0.03, "all methods but RPBE and ωB97M-V on a cluster": {"on_each_member's_sign": {"agree": 2, "disagree": 0}, "on_each_pair's_order": {"agree": 1, "disagree": 0}}, "all methods": {"on_each_member's_sign": {"agree": 2, "disagree": 0}, "on_each_pair's_order": {"agree": 1, "disagree": 0}}, "HSE06-D3(BJ) against r²SCAN+rVV10": {"on_each_member's_sign": {"agree": 2, "disagree": 0}, "on_each_pair's_order": {"agree": 1, "disagree": 0}, "mean_difference": 0.195, "mean_absolute_difference_as_percent_of_the_mean_size": 10.0, "mean_absolute_difference_in_changes_between_members_as_percent_of_their_mean_size": 48.4}, "rev-vdW-DF2 against r²SCAN+rVV10": {"on_each_member's_sign": {"agree": 2, "disagree": 0}, "on_each_pair's_order": {"agree": 1, "disagree": 0}, "mean_difference": -0.115, "mean_absolute_difference_as_percent_of_the_mean_size": 5.9, "mean_absolute_difference_in_changes_between_members_as_percent_of_their_mean_size": 16.1}, "RPBE against r²SCAN+rVV10": {"on_each_member's_sign": {"agree": 2, "disagree": 0}, "on_each_pair's_order": {"agree": 1, "disagree": 0}, "mean_difference": 0.21, "mean_absolute_difference_as_percent_of_the_mean_size": 10.8, "mean_absolute_difference_in_changes_between_members_as_percent_of_their_mean_size": 25.8}, "ωB97M-V on a cluster against r²SCAN+rVV10": {"on_each_member's_sign": {"agree": 2, "disagree": 0}, "on_each_pair's_order": {"agree": 1, "disagree": 0}, "mean_difference": 0.195, "mean_absolute_difference_as_percent_of_the_mean_size": 10.0, "mean_absolute_difference_in_changes_between_members_as_percent_of_their_mean_size": 35.5}}}, {"quantity": "the largest rise on the whole way from the reactants to the products, any desorption included, in eV", "methods_and_checks": ["Plane-wave PAW DFT on slabs in VASP 6.6.1, with no zero-point terms. A learned potential proposed the structures, r²SCAN+rVV10 converged them, and any other method is a single point on those. Where 17 saddles from the same search were set against experiments, mostly for small molecules on silicon and metals, r²SCAN+rVV10's energy from the gas was off by 0.38 eV on average (70% of their mean size), and too low in 16. Against seven measured activation energies of eliminations from silanes, halodisilanes and germanes in the gas, r²SCAN+rVV10 with zero-point terms was off by 0.18 eV on average (8%), and missed our mark on the changes between like reactions (0.28 eV off, or about 100% of their mean size). On those molecules ωB97M-V (7%) and CCSD(T) (5%) met our marks. The highest step of one atom's removal didn't predict the measured activation energies of eight whole etches of Si and SiO₂, and missed our mark. Three of those, all by halogens or their atoms, had a stage for which no path to a stable product was found, and the other five were off by 0.8 eV on average (about 80%). These checks, and any counts of repeated searches, are from calculations in our DFT code, another code. The quickest 26 of 28 steps that were searched afresh in both codes had the same sort of outcome, though in one a search found only a part of the path. Their r²SCAN+rVV10 barriers and other energies differed by a mean 0.018 eV (under 2%), and by at most 0.05 eV but for two reaction energies (0.13 and 0.28 eV), whose searches probably found different products. The other 2 weren't compared. RPBE has no dispersion term, so can put a state that dispersion binds, as it does a large adsorbed molecule, far too high. The methods' agreement is therefore also counted without it. A value “on a cluster” is a hybrid's on the slab, corrected to the named method on a cluster that is cut from it, and so isn't independent of that hybrid's."], "members": [{"member": "HCl", "note": "Its own record lists a doubt.", "r²SCAN+rVV10": 1.79, "HSE06-D3(BJ)": 1.91, "rev-vdW-DF2": 1.7, "RPBE": 2.03, "ωB97M-V on a cluster": 1.93}, {"member": "HF", "r²SCAN+rVV10": 2.1, "HSE06-D3(BJ)": 2.37, "rev-vdW-DF2": 1.96, "RPBE": 2.35, "ωB97M-V on a cluster": 2.35}, {"member": "H₂O", "note": "Only a part of the step has a saddle."}], "agreement": {"margin": 0.03, "all methods but RPBE and ωB97M-V on a cluster": {"on_each_member's_sign": {"agree": 2, "disagree": 0}, "on_each_pair's_order": {"agree": 1, "disagree": 0}}, "all methods": {"on_each_member's_sign": {"agree": 2, "disagree": 0}, "on_each_pair's_order": {"agree": 1, "disagree": 0}}, "HSE06-D3(BJ) against r²SCAN+rVV10": {"on_each_member's_sign": {"agree": 2, "disagree": 0}, "on_each_pair's_order": {"agree": 1, "disagree": 0}, "mean_difference": 0.195, "mean_absolute_difference_as_percent_of_the_mean_size": 10.0, "mean_absolute_difference_in_changes_between_members_as_percent_of_their_mean_size": 48.4}, "rev-vdW-DF2 against r²SCAN+rVV10": {"on_each_member's_sign": {"agree": 2, "disagree": 0}, "on_each_pair's_order": {"agree": 1, "disagree": 0}, "mean_difference": -0.115, "mean_absolute_difference_as_percent_of_the_mean_size": 5.9, "mean_absolute_difference_in_changes_between_members_as_percent_of_their_mean_size": 16.1}, "RPBE against r²SCAN+rVV10": {"on_each_member's_sign": {"agree": 2, "disagree": 0}, "on_each_pair's_order": {"agree": 1, "disagree": 0}, "mean_difference": 0.245, "mean_absolute_difference_as_percent_of_the_mean_size": 12.6, "mean_absolute_difference_in_changes_between_members_as_percent_of_their_mean_size": 3.2}, "ωB97M-V on a cluster against r²SCAN+rVV10": {"on_each_member's_sign": {"agree": 2, "disagree": 0}, "on_each_pair's_order": {"agree": 1, "disagree": 0}, "mean_difference": 0.195, "mean_absolute_difference_as_percent_of_the_mean_size": 10.0, "mean_absolute_difference_in_changes_between_members_as_percent_of_their_mean_size": 35.5}}}, {"quantity": "the saddle's energy from the gas, in eV", "methods_and_checks": ["Plane-wave PAW DFT on slabs in VASP 6.6.1, with no zero-point terms. A learned potential proposed the structures, r²SCAN+rVV10 converged them, and any other method is a single point on those. Where 17 saddles from the same search were set against experiments, mostly for small molecules on silicon and metals, r²SCAN+rVV10's energy from the gas was off by 0.38 eV on average (70% of their mean size), and too low in 16. Against seven measured activation energies of eliminations from silanes, halodisilanes and germanes in the gas, r²SCAN+rVV10 with zero-point terms was off by 0.18 eV on average (8%), and missed our mark on the changes between like reactions (0.28 eV off, or about 100% of their mean size). On those molecules ωB97M-V (7%) and CCSD(T) (5%) met our marks. The highest step of one atom's removal didn't predict the measured activation energies of eight whole etches of Si and SiO₂, and missed our mark. Three of those, all by halogens or their atoms, had a stage for which no path to a stable product was found, and the other five were off by 0.8 eV on average (about 80%). These checks, and any counts of repeated searches, are from calculations in our DFT code, another code. The quickest 26 of 28 steps that were searched afresh in both codes had the same sort of outcome, though in one a search found only a part of the path. Their r²SCAN+rVV10 barriers and other energies differed by a mean 0.018 eV (under 2%), and by at most 0.05 eV but for two reaction energies (0.13 and 0.28 eV), whose searches probably found different products. The other 2 weren't compared. RPBE has no dispersion term, so can put a state that dispersion binds, as it does a large adsorbed molecule, far too high. The methods' agreement is therefore also counted without it. A value “on a cluster” is a hybrid's on the slab, corrected to the named method on a cluster that is cut from it, and so isn't independent of that hybrid's."], "members": [{"member": "HCl", "note": "Its own record lists a doubt.", "r²SCAN+rVV10": 1.64, "HSE06-D3(BJ)": 1.74, "rev-vdW-DF2": 1.55, "RPBE": 2.03, "ωB97M-V on a cluster": 1.8}, {"member": "HF", "r²SCAN+rVV10": 1.89, "HSE06-D3(BJ)": 2.19, "rev-vdW-DF2": 1.77, "RPBE": 2.31, "ωB97M-V on a cluster": 2.19}, {"member": "H₂O", "note": "Only a part of the step has a saddle."}], "agreement": {"margin": 0.03, "all methods but RPBE and ωB97M-V on a cluster": {"on_each_member's_sign": {"agree": 2, "disagree": 0}, "on_each_pair's_order": {"agree": 1, "disagree": 0}}, "all methods": {"on_each_member's_sign": {"agree": 2, "disagree": 0}, "on_each_pair's_order": {"agree": 1, "disagree": 0}}, "HSE06-D3(BJ) against r²SCAN+rVV10": {"on_each_member's_sign": {"agree": 2, "disagree": 0}, "on_each_pair's_order": {"agree": 1, "disagree": 0}, "mean_difference": 0.2, "mean_absolute_difference_as_percent_of_the_mean_size": 11.3, "mean_absolute_difference_in_changes_between_members_as_percent_of_their_mean_size": 80.0}, "rev-vdW-DF2 against r²SCAN+rVV10": {"on_each_member's_sign": {"agree": 2, "disagree": 0}, "on_each_pair's_order": {"agree": 1, "disagree": 0}, "mean_difference": -0.105, "mean_absolute_difference_as_percent_of_the_mean_size": 5.9, "mean_absolute_difference_in_changes_between_members_as_percent_of_their_mean_size": 12.0}, "RPBE against r²SCAN+rVV10": {"on_each_member's_sign": {"agree": 2, "disagree": 0}, "on_each_pair's_order": {"agree": 1, "disagree": 0}, "mean_difference": 0.405, "mean_absolute_difference_as_percent_of_the_mean_size": 22.9, "mean_absolute_difference_in_changes_between_members_as_percent_of_their_mean_size": 12.0}, "ωB97M-V on a cluster against r²SCAN+rVV10": {"on_each_member's_sign": {"agree": 2, "disagree": 0}, "on_each_pair's_order": {"agree": 1, "disagree": 0}, "mean_difference": 0.23, "mean_absolute_difference_as_percent_of_the_mean_size": 13.0, "mean_absolute_difference_in_changes_between_members_as_percent_of_their_mean_size": 56.0}}}, {"quantity": "the adsorption energy, in eV", "methods_and_checks": ["Plane-wave PAW DFT on slabs in VASP 6.6.1, with no zero-point terms. A learned potential proposed the structures, r²SCAN+rVV10 converged them, and any other method is a single point on those. Where 17 saddles from the same search were set against experiments, mostly for small molecules on silicon and metals, r²SCAN+rVV10's energy from the gas was off by 0.38 eV on average (70% of their mean size), and too low in 16. Against seven measured activation energies of eliminations from silanes, halodisilanes and germanes in the gas, r²SCAN+rVV10 with zero-point terms was off by 0.18 eV on average (8%), and missed our mark on the changes between like reactions (0.28 eV off, or about 100% of their mean size). On those molecules ωB97M-V (7%) and CCSD(T) (5%) met our marks. The highest step of one atom's removal didn't predict the measured activation energies of eight whole etches of Si and SiO₂, and missed our mark. Three of those, all by halogens or their atoms, had a stage for which no path to a stable product was found, and the other five were off by 0.8 eV on average (about 80%). These checks, and any counts of repeated searches, are from calculations in our DFT code, another code. The quickest 26 of 28 steps that were searched afresh in both codes had the same sort of outcome, though in one a search found only a part of the path. Their r²SCAN+rVV10 barriers and other energies differed by a mean 0.018 eV (under 2%), and by at most 0.05 eV but for two reaction energies (0.13 and 0.28 eV), whose searches probably found different products. The other 2 weren't compared. RPBE has no dispersion term, so can put a state that dispersion binds, as it does a large adsorbed molecule, far too high. The methods' agreement is therefore also counted without it. A value “on a cluster” is a hybrid's on the slab, corrected to the named method on a cluster that is cut from it, and so isn't independent of that hybrid's."], "members": [{"member": "HCl", "note": "Its own record lists a doubt.", "r²SCAN+rVV10": -0.16, "HSE06-D3(BJ)": -0.17, "rev-vdW-DF2": -0.16, "RPBE": 0.07, "ωB97M-V on a cluster": -0.13}, {"member": "HF", "r²SCAN+rVV10": -0.21, "HSE06-D3(BJ)": -0.18, "rev-vdW-DF2": -0.19, "RPBE": -0.03, "ωB97M-V on a cluster": -0.16}, {"member": "H₂O", "note": "Its own record lists a doubt.", "r²SCAN+rVV10": -0.19, "HSE06-D3(BJ)": -0.18, "rev-vdW-DF2": -0.18, "RPBE": 0.0, "ωB97M-V on a cluster": -0.17}], "agreement": {"margin": 0.03, "all methods but RPBE and ωB97M-V on a cluster": {"on_each_member's_sign": {"agree": 3, "disagree": 0}, "on_each_pair's_order": {"agree": 0, "disagree": 0, "too_close_to_tell": 3}}, "all methods": {"on_each_member's_sign": {"agree": 0, "disagree": 1, "too_close_to_tell": 2}, "on_each_pair's_order": {"agree": 0, "disagree": 0, "too_close_to_tell": 3}}, "HSE06-D3(BJ) against r²SCAN+rVV10": {"on_each_member's_sign": {"agree": 3, "disagree": 0}, "on_each_pair's_order": {"agree": 0, "disagree": 0, "too_close_to_tell": 3}, "mean_difference": 0.01, "mean_absolute_difference_as_percent_of_the_mean_size": 8.9, "mean_absolute_difference_in_changes_between_members_as_percent_of_their_mean_size": 80.0}, "rev-vdW-DF2 against r²SCAN+rVV10": {"on_each_member's_sign": {"agree": 3, "disagree": 0}, "on_each_pair's_order": {"agree": 0, "disagree": 0, "too_close_to_tell": 3}, "mean_difference": 0.01, "mean_absolute_difference_as_percent_of_the_mean_size": 5.4, "mean_absolute_difference_in_changes_between_members_as_percent_of_their_mean_size": 40.0}, "RPBE against r²SCAN+rVV10": {"on_each_member's_sign": {"agree": 0, "disagree": 1, "too_close_to_tell": 2}, "on_each_pair's_order": {"agree": 1, "disagree": 0, "too_close_to_tell": 2}, "mean_difference": 0.2, "mean_absolute_difference_as_percent_of_the_mean_size": 107.1, "mean_absolute_difference_in_changes_between_members_as_percent_of_their_mean_size": 100.0}, "ωB97M-V on a cluster against r²SCAN+rVV10": {"on_each_member's_sign": {"agree": 3, "disagree": 0}, "on_each_pair's_order": {"agree": 0, "disagree": 0, "too_close_to_tell": 3}, "mean_difference": 0.0333, "mean_absolute_difference_as_percent_of_the_mean_size": 17.9, "mean_absolute_difference_in_changes_between_members_as_percent_of_their_mean_size": 60.0}}}, {"quantity": "the reaction energy, in eV", "methods_and_checks": ["Plane-wave PAW DFT on slabs in VASP 6.6.1, with no zero-point terms. A learned potential proposed the structures, r²SCAN+rVV10 converged them, and any other method is a single point on those. Where 17 saddles from the same search were set against experiments, mostly for small molecules on silicon and metals, r²SCAN+rVV10's energy from the gas was off by 0.38 eV on average (70% of their mean size), and too low in 16. Against seven measured activation energies of eliminations from silanes, halodisilanes and germanes in the gas, r²SCAN+rVV10 with zero-point terms was off by 0.18 eV on average (8%), and missed our mark on the changes between like reactions (0.28 eV off, or about 100% of their mean size). On those molecules ωB97M-V (7%) and CCSD(T) (5%) met our marks. The highest step of one atom's removal didn't predict the measured activation energies of eight whole etches of Si and SiO₂, and missed our mark. Three of those, all by halogens or their atoms, had a stage for which no path to a stable product was found, and the other five were off by 0.8 eV on average (about 80%). These checks, and any counts of repeated searches, are from calculations in our DFT code, another code. The quickest 26 of 28 steps that were searched afresh in both codes had the same sort of outcome, though in one a search found only a part of the path. Their r²SCAN+rVV10 barriers and other energies differed by a mean 0.018 eV (under 2%), and by at most 0.05 eV but for two reaction energies (0.13 and 0.28 eV), whose searches probably found different products. The other 2 weren't compared. RPBE has no dispersion term, so can put a state that dispersion binds, as it does a large adsorbed molecule, far too high. The methods' agreement is therefore also counted without it. A value “on a cluster” is a hybrid's on the slab, corrected to the named method on a cluster that is cut from it, and so isn't independent of that hybrid's."], "members": [{"member": "HCl", "note": "Its own record lists a doubt. It's to the lowest product found. The path's own is +1.29 eV in r²SCAN+rVV10.", "r²SCAN+rVV10": 0.95, "HSE06-D3(BJ)": 0.98, "rev-vdW-DF2": 0.97, "RPBE": 1.61}, {"member": "HF", "note": "It's to the lowest product found. The path's own is +0.70 eV in r²SCAN+rVV10. ", "r²SCAN+rVV10": 0.47, "HSE06-D3(BJ)": 0.7, "rev-vdW-DF2": 0.56, "RPBE": 1.06}, {"member": "H₂O", "note": "Its own record lists a doubt. It's to the lowest product found. The path's own is +1.39 eV in r²SCAN+rVV10. ", "r²SCAN+rVV10": 1.1, "HSE06-D3(BJ)": 1.25, "rev-vdW-DF2": 1.16, "RPBE": 1.77}], "agreement": {"margin": 0.03, "all methods but RPBE": {"on_each_member's_sign": {"agree": 3, "disagree": 0}, "on_each_pair's_order": {"agree": 3, "disagree": 0}}, "all methods": {"on_each_member's_sign": {"agree": 3, "disagree": 0}, "on_each_pair's_order": {"agree": 3, "disagree": 0}}, "HSE06-D3(BJ) against r²SCAN+rVV10": {"on_each_member's_sign": {"agree": 3, "disagree": 0}, "on_each_pair's_order": {"agree": 3, "disagree": 0}, "mean_difference": 0.137, "mean_absolute_difference_as_percent_of_the_mean_size": 16.3, "mean_absolute_difference_in_changes_between_members_as_percent_of_their_mean_size": 31.7}, "rev-vdW-DF2 against r²SCAN+rVV10": {"on_each_member's_sign": {"agree": 3, "disagree": 0}, "on_each_pair's_order": {"agree": 3, "disagree": 0}, "mean_difference": 0.0567, "mean_absolute_difference_as_percent_of_the_mean_size": 6.7, "mean_absolute_difference_in_changes_between_members_as_percent_of_their_mean_size": 11.1}, "RPBE against r²SCAN+rVV10": {"on_each_member's_sign": {"agree": 3, "disagree": 0}, "on_each_pair's_order": {"agree": 3, "disagree": 0}, "mean_difference": 0.64, "mean_absolute_difference_as_percent_of_the_mean_size": 76.2, "mean_absolute_difference_in_changes_between_members_as_percent_of_their_mean_size": 12.7}}}]}